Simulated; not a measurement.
{"formula": "Mg2ZrGa", "space_group": "P4/mmm", "property": "electric field gradients and quadrupole couplings", "method": {"name": "r²SCAN", "program": "dft", "known_error": "In our tests on 74 crystals, 83 quadrupole couplings of various elements lay typically 10% from the measured ones, and within 25% four times in five, though small ones can be far off."}, "notes": ["The gradients are for atoms at rest. Vzz is the tensor's principal value of largest size. A coupling is the size of eQVzz/h, for the isotope's tabulated quadrupole moment Q (Stone, IAEA, INDC(NDS)-0833, 2021)."], "caution": "Some of these results are doubtful; see the notes after them.", "structure": {"cell": {"a": 4.165, "c": 4.484}, "sites": [["Mg", "2e", 0, 0.5, 0.5], ["Zr", "1a", 0, 0, 0], ["Ga", "1c", 0.5, 0.5, 0]], "relaxed_in": "r²SCAN", "starting_structure": "a calculated one from the Alexandria database"}, "values": {"sites": {"Mg": {"Vzz_1e21_V_per_m2": 1.65, "asymmetry": 0.53, "isotope": "25Mg", "quadrupole_coupling_size_MHz": 7.92, "highest_NQR_line_MHz": 2.27}, "Zr": {"Vzz_1e21_V_per_m2": 3.2, "asymmetry": 0.0, "isotope": "91Zr", "quadrupole_coupling_size_MHz": 13.6, "highest_NQR_line_MHz": 4.08}, "Ga": {"Vzz_1e21_V_per_m2": 8.05, "asymmetry": 0.0, "Vzz_axis": "along c", "isotope": "69Ga", "quadrupole_coupling_size_MHz": 33.3, "highest_NQR_line_MHz": 16.6}}}, "ground_state": {"method": "r²SCAN", "program": "dft", "energy_above_hull_meV_per_atom": 72, "magnetic_order": "none"}, "notes_on_the_results": {"notes": ["By Löwdin's projections, Ga's p orbital along the axis of Vzz holds 1.01 electrons, and the two across it 1.06 each on average. These counts move charge from anions to cations, so they compare only between sites with like neighbours, and to about 0.03 electron. In our tests an imbalance of under 0.2 electron followed the gradient poorly.", "At Mg and Zr, a coarser mesh of k-points may change the gradient by up to a quarter, or by 0.04 × 10²¹ V/m² where it is small."]}, "run_times": {"this_property": ["r²SCAN single point with electric field gradients (4 atoms, 12,996 k-points): 13 s on 16 vCPUs (AMD EPYC).", "r²SCAN single point with electric field gradients (4 atoms, 5,096 k-points): 17 s on 4 vCPUs (AMD EPYC).", "r²SCAN single point (4 atoms, 2,560 k-points): 17 s on 4 vCPUs (AMD EPYC).", "Together these used 5.7 vCPU-minutes."]}}